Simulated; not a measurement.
{"formula": "La7As5Te", "space_group": "Cmcm", "property": "orbital make-up of the electronic states", "method": {"name": "r²SCAN+rVV10, with Löwdin's projections of the states", "program": "our DFT code", "known_error": "In our tests on 61 crystals, our DFT code and VASP agreed within 0.05 eV on a centre and 1 point on a share nine times in ten, but another choice of orbitals often changes a share by 10 to 60% of itself, and typically moves a centre by 0.1 eV, or by 0.3 for an early metal's d and 0.7 for a metal's p."}, "notes": ["Our DFT code projects the states on free atoms' orbitals, made orthogonal by Löwdin's method, and our own script averages over energy, so counts and shares are approximate.", "A shell's centre is the mean energy of the middle 80% of its filled states, over all its element's atoms, and its marks are the means around their 10% and 90% points. Its count includes its share of the bonds, so a formally empty shell has one too.", "Energies are from the Fermi level, and states are counted down to −12 eV, or −17 for La 5d, As 4s, As 4p, Te 5s and Te 5p. A shell may have gaps between its marks, so its centre is a mean and needn't be a level. Weight in a distant band can pull a mark far out, and the centre too.", "Densities of states are of both spins, and are converged to about 5%, except beside narrow peaks and in dips. Those at the Fermi level are averaged over about 0.1 eV, so beside a steep edge they take in its tail.", "The rest of the states lies in shells that aren't named, such as most elements' outer s, or in no orbital, as between the atoms. Most metals' empty p shells aren't projected on, so their neighbours' counts and shares take in part of that weight.", "The d shell of La is wide enough to take in part of the neighbours' states, so its weight in the filled states and at the Fermi level can be too high.", "The f shell of La is empty in the free atom, so its count is mixed in from other states, and its weight in the filled states and at the Fermi level depends much on the projection.", "These states are calculated without spin–orbit coupling, which would split Te 5p.", "The remaining notes are on the crystal's structure and ground state.", "r²SCAN+rVV10 can give a metal moments that are too large, or that the real one lacks, and can choose the wrong order."], "caution": "The crystal's structure or ground state is in some doubt; see the notes after the results.", "structure": {"cell": {"a": 4.36, "b": 14.439, "c": 25.665}, "sites": [["La", "4c", 0, 0.4675, 0.25], ["La", "8f", 0, 0.0892, 0.6047], ["La", "8f", 0, 0.1763, 0.1737], ["La", "8f", 0, 0.363, 0.5348], ["As", "4a", 0, 0, 0], ["As", "8f", 0, 0.273, 0.0736], ["As", "8f", 0, 0.455, 0.6436], ["Te", "4c", 0, 0.7996, 0.25]], "relaxed_in": "r²SCAN+rVV10", "starting_structure": "a calculated one from the Alexandria database"}, "values": {"filled_shells": {"La 5d": {"electrons_per_atom": 2.0, "centre_eV": null, "lower_mark_eV": null, "upper_mark_eV": -0.3}, "La 4f": {"electrons_per_atom": 0.1, "centre_eV": -2.1, "lower_mark_eV": -5.0, "upper_mark_eV": -0.3}, "As 4s": {"electrons_per_atom": 1.5, "centre_eV": -10.41, "lower_mark_eV": -10.7, "upper_mark_eV": -10.1}, "As 4p": {"electrons_per_atom": 3.7, "centre_eV": -2.49, "lower_mark_eV": -3.4, "upper_mark_eV": -1.9}, "Te 5s": {"electrons_per_atom": 1.6, "centre_eV": -12.24, "lower_mark_eV": -12.3, "upper_mark_eV": -12.1}, "Te 5p": {"electrons_per_atom": 4.5, "centre_eV": -4.0, "lower_mark_eV": -4.5, "upper_mark_eV": -3.0}}, "states_at_the_fermi_level_per_eV_per_atom": 0.5, "mean_states_per_eV_per_atom_in_ranges_from_the_fermi_level": {"−1.5 to 0 eV": 0.22, "−0.3 to 0 eV": 0.42, "0 to 0.3 eV": 0.62, "0 to 1.5 eV": 0.98}, "shares_at_the_fermi_level_percent": {"La 5d": 80, "La 4f": 8, "As 4p": 5, "Te 5p": 1, "the rest": 7}, "states_at_the_fermi_level_per_eV_per_atom_of_its_element": {"La 5d": 0.74, "La 4f": 0.071, "As 4s": 0.002, "As 4p": 0.063, "Te 5s": 0.008, "Te 5p": 0.053}}, "ground_state": {"method": "r²SCAN+rVV10", "program": "our DFT code", "energy_above_hull_meV_per_atom": 39, "magnetic_order": "ferromagnetic", "kind_of_order_is_decided_in_this_method": false}, "notes_on_the_results": {"notes": ["Part of La 5d lies far down, among the s bands, which pull its lower mark down to −7.6 eV, and can pull its centre too, which comes out at −2.48 eV, so neither is given as a value.", "Within 1.5 eV of the Fermi level the density of states, per eV and atom and averaged over about 0.1 eV, is highest (2.74) at the upper end of that range. Unaveraged, it is under 0.002, as in a gap or a very light band, from about −1.32 to −1.07 eV.", "The remaining notes are on the crystal's structure and ground state.", "The magnetic order is undecided, since a rougher run with opposed spins, which are slight within the atomic spheres, ended near or below parallel spins and wasn't followed up."]}, "run_times": {"this_property": ["Our DFT code, r²SCAN+rVV10 single point with density of states (26 atoms, 243 k-points, 768-point k-mesh for the density of states, spin-polarised): 22 min on 16 vCPUs (Intel Xeon).", "Our DFT code, r²SCAN+rVV10 single point with density of states (26 atoms, 507 k-points, 768-point k-mesh for the density of states, spin-polarised): 15 min on 32 vCPUs (Intel Xeon).", "Together these used 14 vCPU-hours."]}}